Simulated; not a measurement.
{"formula": "BaSr2As2", "space_group": "P-3m1", "property": "Seebeck coefficient against doping and temperature", "of": {"carriers": "electrons"}, "method": {"name": "Boltzmann equation at a constant relaxation time, on r²SCAN's bands with spin–orbit coupling and without rVV10", "program": "The DFT code and BoltzTraP2 26.3.1", "known_error": "In our only tests with gaps over 1 eV in r²SCAN, on three oxides and TiCoSb, whose gaps reach 2.2 eV, it fell short of all 14 measured coefficients, typically by a third."}, "notes": ["BoltzTraP2 interpolated the bands from 176 k-points that symmetry leaves distinct, and misses further points near the edges by about 3 meV.", "Each mass is that of one parabolic band with as many electrons and the same conductivity or Seebeck coefficient.", "The values without an axis are for grains of all orientations side by side.", "While one sign of carrier conducts, the coefficient depends on how the relaxation time changes with energy, and not on its length. The second set of values has scattering in proportion to the density of states, which in doped crystals missed measurements by more, nearly always falling short, and sometimes had the wrong sign.", "The highest power factor is sought among the dopings of 10¹⁷ to 10²¹ per cm³ that give the coefficient the carriers' own sign, and leave the Fermi level within 0.5 eV of the gap.", "Doping only moves the Fermi level in the static crystal's bands, which is crude at 10²¹ per cm³. Phonon drag and polarons are left out, and whether the crystal can be so doped or so heated isn't calculated.", "The remaining notes are on the crystal's structure and ground state.", "The gap in r²SCAN+rVV10 is typically 20 to 30% too narrow, by our tests."], "caution": "Some of these results are doubtful; see the notes after them.", "values": {"net_doping_per_cm3": [1e+18, 1e+19, 1e+20, 1e+21], "seebeck_coefficient_microvolt_per_K": {"300 K": [-551, -355, -172, -59], "600 K": [-653, -456, -263, -104], "900 K": [-708, -510, -315, -135]}, "seebeck_coefficient_with_scattering_by_density_of_states_microvolt_per_K": {"300 K": [-492, -296, -118, -26], "600 K": [-585, -388, -197, -65], "900 K": [-646, -448, -255, -97]}, "seebeck_coefficient_by_axis_microvolt_per_K": {"a": {"300 K": [-548, -352, -168, -52], "600 K": [-645, -447, -255, -95], "900 K": [-700, -502, -306, -128]}, "c": {"300 K": [-556, -360, -178, -68], "600 K": [-665, -467, -275, -114], "900 K": [-720, -522, -326, -142]}}, "conductivity_over_relaxation_time_1e18_per_ohm_m_s": {"300 K": [0.037, 0.37, 3.6, 27], "600 K": [0.032, 0.32, 3.1, 26], "900 K": [0.028, 0.28, 2.8, 24]}, "conductivity_over_relaxation_time_by_axis_1e18_per_ohm_m_s": {"a": {"300 K": [0.034, 0.34, 3.3, 22], "600 K": [0.028, 0.28, 2.7, 21], "900 K": [0.024, 0.24, 2.3, 19]}, "c": {"300 K": [0.043, 0.43, 4.2, 37], "600 K": [0.04, 0.4, 3.9, 36], "900 K": [0.037, 0.37, 3.7, 34]}}, "undoped_seebeck_coefficient_microvolt_per_K": {"900 K": -606}, "undoped_seebeck_coefficient_with_scattering_by_density_of_states_microvolt_per_K": {"900 K": -928}, "undoped_seebeck_coefficient_by_axis_microvolt_per_K": {"a": {"900 K": -510}, "c": {"900 K": -744}}, "undoped_conductivity_over_relaxation_time_1e18_per_ohm_m_s": {"900 K": 0.00052}, "undoped_conductivity_over_relaxation_time_by_axis_1e18_per_ohm_m_s": {"a": {"900 K": 0.00046}, "c": {"900 K": 0.00064}}, "undoped_carriers_of_each_sign_per_cm3": {"900 K": 1.5e+16}, "fermi_level_above_the_conduction_band_bottom_eV": {"300 K": [-0.1, -0.04, 0.03, 0.18], "600 K": [-0.26, -0.14, -0.02, 0.17], "900 K": [-0.45, -0.27, -0.09, 0.14]}, "conductivity_mass_in_electron_masses": {"300 K": [0.76, 0.76, 0.79, 1.0], "600 K": [0.88, 0.88, 0.9, 1.1], "900 K": [1.0, 1.0, 1.0, 1.2]}, "seebeck_mass_in_electron_masses": {"300 K": [1.6, 1.6, 1.6, 2.0], "600 K": [1.7, 1.7, 1.8, 1.9], "900 K": [1.8, 1.8, 1.8, 1.8]}, "highest_power_factor_over_relaxation_time_1e10_W_per_m_K2_s": {"300 K": 11, "600 K": 30, "900 K": 45}, "doping_at_that_power_factor_per_cm3": {"300 K": 2e+20, "600 K": 5e+20, "900 K": 7e+20}, "seebeck_coefficient_at_that_power_factor_microvolt_per_K": {"300 K": -123, "600 K": -144, "900 K": -163}, "gap_of_these_bands_eV": 1.73}, "structure": {"cell": {"a": 5.116, "c": 7.905}, "sites": [["Ba", "1a", 0, 0, 0], ["Sr", "2d", "1/3", "2/3", 0.3496], ["As", "2d", "1/3", "2/3", 0.7591]], "relaxed_in": "r²SCAN+rVV10", "starting_structure": "a calculated one from the Alexandria database"}, "ground_state": {"method": "r²SCAN+rVV10", "program": "dft", "energy_above_hull_meV_per_atom": 2, "magnetic_order": "none"}, "notes_on_the_results": {"notes": ["The bands have a gap of 1.73 eV, against a gap of 1.74 eV without spin–orbit coupling.", "Within 0.3 eV of their bottom, the conduction bands have minima at M (3 valleys). Valleys with a barrier of under 15 meV between them count as one.", "The undoped values hang on the gap, and the coefficient above all on the assumption that electrons and holes have the same relaxation time. At 900 K they hold only for a perfect crystal, since a real one's defects can outnumber so few carriers. At 900 K the coefficient can be tens of μV/K off, since the sums count no state over 18 kT from the Fermi level. At 300 and 600 K the gap is too wide for the sums to give them."]}, "run_times": {"this_property": ["r²SCAN single point, 2 runs (5 atoms): 7 s (75 k-points) and 9 s (288 k-points) on 4 vCPUs (AMD EPYC).", "r²SCAN single point with band energies, 4 runs (5 atoms, 75 k-points): from 8 s (bands at 21 k-points) to 12 s (bands at 61 k-points) on 4 vCPUs (AMD EPYC), summing to 38 s.", "r²SCAN+SOC single point with band energies, 2 runs (5 atoms, 75 k-points): 10 s (bands at 38 k-points) and 12 s (bands at 160 k-points) on 16 vCPUs (AMD EPYC).", "r²SCAN+SOC single point with band energies (5 atoms, 75 k-points, bands at 18 k-points): 11 s on 4 vCPUs (AMD EPYC).", "BoltzTraP2, band interpolation and Boltzmann transport (5 atoms, 9 bands, 176 irreducible k-points): 4 s on 4 vCPUs (AMD EPYC).", "BoltzTraP2, band interpolation and search for valleys (5 atoms, 9 bands, 176 irreducible k-points): 2 s on 4 vCPUs (AMD EPYC).", "Together these used 11 vCPU-minutes."]}}